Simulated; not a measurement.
{"formula": "RbPdHBr6", "space_group": "P-1", "property": "electric field gradients and quadrupole couplings", "method": {"name": "r²SCAN+rVV10", "program": "dft", "known_error": "In our tests on 74 crystals, 83 quadrupole couplings of various elements lay typically 10% from the measured ones, and within 25% four times in five, though small ones can be far off."}, "notes": ["The gradients are for atoms at rest. Vzz is the tensor's principal value of largest size. A coupling is the size of eQVzz/h, for the isotope's tabulated quadrupole moment Q (Stone, IAEA, INDC(NDS)-0833, 2021). A site's number counts its element's sites in the structure's order.", "Our tests had no ²H."], "caution": "The crystal's structure or ground state is in some doubt; see the notes after the results.", "structure": {"cell": {"a": 6.298, "b": 6.482, "c": 7.858, "alpha": 105.1, "beta": 107.61, "gamma": 109.35}, "sites": [["Rb", "1a", 0, 0, 0], ["Pd", "1g", 0, 0.5, 0.5], ["H", "1h", 0.5, 0.5, 0.5], ["Br", "2i", 0.0852, 0.5889, 0.2302], ["Br", "2i", 0.2744, 0.2983, 0.5295], ["Br", "2i", 0.3606, 0.8839, 0.7466]], "relaxed_in": "r²SCAN+rVV10", "starting_structure": "a calculated one from the Alexandria database"}, "values": {"sites": {"Rb": {"Vzz_1e21_V_per_m2": -2.07, "asymmetry": 0.41, "isotope": "87Rb", "quadrupole_coupling_size_MHz": 6.7, "highest_NQR_line_MHz": 3.44}, "Pd": {"Vzz_1e21_V_per_m2": null}, "H": {"Vzz_1e21_V_per_m2": 0.47, "asymmetry": 0.28, "isotope": "2H", "quadrupole_coupling_size_MHz": 0.032, "highest_NQR_line_MHz": 0.026}, "Br1": {"Vzz_1e21_V_per_m2": 55.9, "asymmetry": 0.05, "Vzz_axis": "towards a neighbouring Pd", "isotope": "79Br", "quadrupole_coupling_size_MHz": 417, "highest_NQR_line_MHz": 209}, "Br2": {"Vzz_1e21_V_per_m2": -43.5, "asymmetry": 0.72, "Vzz_axis": "at 90° to the line to its nearest atom, an H", "isotope": "79Br", "quadrupole_coupling_size_MHz": 325, "highest_NQR_line_MHz": 176}, "Br3": {"Vzz_1e21_V_per_m2": 56.0, "asymmetry": 0.06, "Vzz_axis": "towards a neighbouring Pd", "isotope": "79Br", "quadrupole_coupling_size_MHz": 418, "highest_NQR_line_MHz": 209}}}, "ground_state": {"method": "r²SCAN+rVV10", "program": "dft", "energy_above_hull_meV_per_atom": 56, "magnetic_order": "none"}, "notes_on_the_results": {"notes": ["In 10²¹ V/m², Vzz comes out as +4.21 (asymmetry 0.26) at Pd. That isn't given as a value, since it's what is left of large parts that cancel, on which our codes have disagreed.", "By Löwdin's projections, Br1's p orbital along the axis of Vzz holds 1.47 electrons, and the two across it 1.95 each on average; Br2's p orbital along the axis of Vzz holds 1.98 electrons, and the two across it 1.58 each on average; Br3's p orbital along the axis of Vzz holds 1.48 electrons, and the two across it 1.95 each on average. These counts move charge from anions to cations, so they compare only between sites with like neighbours, and to about 0.03 electron. In our tests such counts followed large changes of a gradient, but not always those of about 10%.", "The remaining notes are on the crystal's structure and ground state.", "In our tests on compounds of Rh, Ir, Pd, Pt or Au with oxygen or a halogen, so narrow a gap in r²SCAN+rVV10 was typically 45 to 65% narrower than HSE06's, which may itself be too wide."]}, "run_times": {"this_property": ["r²SCAN+rVV10 single point with electric field gradients (9 atoms, 175 k-points): 16 s on 16 vCPUs (Intel Xeon).", "r²SCAN+rVV10 single point (9 atoms, 175 k-points): 14 s on 16 vCPUs (Intel Xeon).", "Together these used 8.0 vCPU-minutes."]}}